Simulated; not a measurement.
{"formula": "CuGePSe", "space_group": "R3m", "property": "electric field gradients and quadrupole couplings", "method": {"name": "r²SCAN", "program": "dft", "known_error": "In our tests on 74 crystals, 83 quadrupole couplings of various elements lay typically 10% from the measured ones, and within 25% four times in five, though small ones can be far off."}, "notes": ["The gradients are for atoms at rest. Vzz is the tensor's principal value of largest size. A coupling is the size of eQVzz/h, for the isotope's tabulated quadrupole moment Q (Stone, IAEA, INDC(NDS)-0833, 2021).", "The remaining notes are on the crystal's structure and ground state.", "r²SCAN puts Cu's and Ag's filled d levels too high, so such a compound's gap is typically 0.6 to 1.1 eV too narrow, and can close."], "caution": "Some of these results are doubtful; see the notes after them.", "values": {"sites": {"Cu": {"Vzz_1e21_V_per_m2": 1.7, "asymmetry": 0.0, "Vzz_axis": "along c (towards a neighbouring P)", "isotope": "63Cu", "quadrupole_coupling_size_MHz": 9.04, "highest_NQR_line_MHz": 4.52}, "Ge": {"Vzz_1e21_V_per_m2": -1.06, "asymmetry": 0.0, "isotope": "73Ge", "quadrupole_coupling_size_MHz": 5.04, "highest_NQR_line_MHz": 0.84}, "P": {"Vzz_1e21_V_per_m2": -7.86, "asymmetry": 0.0}, "Se": {"Vzz_1e21_V_per_m2": 33.5, "asymmetry": 0.0}}}, "structure": {"cell": {"a": 3.845, "c": 19.057}, "sites": [["Cu", "3a", 0, 0, 0], ["Ge", "3a", 0, 0, 0.4991], ["P", "3a", 0, 0, 0.1153], ["Se", "3a", 0, 0, 0.6228]], "relaxed_in": "r²SCAN", "starting_structure": "a calculated one from the Materials Project"}, "ground_state": {"method": "r²SCAN", "program": "dft", "energy_above_hull_meV_per_atom": 24, "magnetic_order": "none"}, "notes_on_the_results": {"notes": ["By Löwdin's projections, Cu's d orbitals hold 9.75 electrons, and dxy + dx²−y² − (dxz + dyz)/2 − dz² is +0.07, with z along the axis of Vzz. These counts move charge from anions to cations, so they compare only between sites with like neighbours, and to about 0.03 electron. A positive imbalance makes Vzz more positive, but uneven p orbitals, which aren't counted, often outweigh it.", "At Ge, P and Se, a coarser mesh of k-points may change the gradient by up to a quarter, or by 0.04 × 10²¹ V/m² where it is small."]}, "run_times": {"this_property": ["r²SCAN single point with electric field gradients (4 atoms, 13,500 k-points): 18 s on 16 vCPUs (AMD EPYC).", "r²SCAN single point with electric field gradients (4 atoms, 5,324 k-points): 36 s on 4 vCPUs (AMD EPYC).", "r²SCAN single point (4 atoms, 2,916 k-points): 33 s on 4 vCPUs (AMD EPYC).", "Together these used 9.4 vCPU-minutes."]}}